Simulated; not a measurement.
{"formula": "FeNi4Zn3", "space_group": "P4/mmm", "property": "magnetic moments under pressure", "method": {"name": "r²SCAN, from cells of slightly less and more volume with the shape and atoms relaxed, at 0 K", "program": "dft", "known_error": "In our tests of r²SCAN on three strongly magnetic metals, the net moment's fall with pressure was within 12% of the measured one in two of them, but three times too small in YFe₂, and in 29 crystals whose d ln m/d ln V was 1 or more, another meta-GGA found no magnetic order in half, and typically differed by a factor of two in the rest."}, "notes": ["The remaining notes are on the crystal's structure and ground state.", "r²SCAN puts the magnetic metals Cr, Fe and Co too low in energy beside many of their compounds, so one that has been made can seem unstable, most of all where that element is among its competing phases.", "r²SCAN can give a metal moments that are too large, or that the real one lacks, and can choose the wrong order."], "caution": "The crystal's structure or ground state is in some doubt; see the notes after the results.", "structure": {"cell": {"a": 2.676, "c": 12.897}, "sites": [["Fe", "1a", 0, 0, 0], ["Ni", "2h", 0.5, 0.5, 0.1214], ["Ni", "2h", 0.5, 0.5, 0.375], ["Zn", "1b", 0, 0, 0.5], ["Zn", "2g", 0, 0, 0.2502]], "relaxed_in": "r²SCAN", "starting_structure": "a calculated one from the Alexandria database"}, "values": {"log_moment_slope_with_log_volume": 0.95, "hydrostatic_bulk_modulus_GPa": 165}, "ground_state": {"method": "r²SCAN", "program": "dft", "energy_above_hull_meV_per_atom": 18, "magnetic_order": "antiferromagnetic", "kind_of_order_is_decided_in_this_method": false}, "notes_on_the_results": {"notes": ["With 2% less and more volume (steps of 0.02 in ln V), and the shape and atoms relaxed, in the same magnetic order, the pressure changes by +3.43 and −3.18 GPa, which is a bulk modulus of 165 GPa. Each 1% of volume changes a by 0.43% and c by 0.14%.", "The integral of the spin density's size, which is 0.62 μB per atom, changes by −1.99% when squeezed and by +1.82% when stretched, so d ln m/d ln V is 0.95.", "The remaining notes are on the crystal's structure and ground state.", "The magnetic order is undecided, since the lowest states are too close to rank with confidence."]}, "run_times": {"this_property": ["r²SCAN relaxation in a fixed cell, 7 runs (16 atoms, 484 k-points, spin-polarised): from 28 s (2 steps) to 41 s (4 steps) on 16 vCPUs (AMD EPYC), summing to 4.0 min."]}}